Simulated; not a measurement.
{"formula": "NiSb3", "space_group": "Im-3", "property": "surface energy and work function", "of": {"face": "(2 1 1)", "terminations": ["Ni2Sb2, with 2 Sb at 0.65 Å beneath it as cut", "2 Sb, with Sb at 0.65 Å beneath it as cut"]}, "method": {"name": "r²SCAN on a slab", "program": "dft", "known_error": "In our r²SCAN tests, work functions were 0.2 eV too low on average and up to 0.7 (37 faces of 16 crystals), and five elements' mean surface energies within 21% of measurement; compounds' are untested."}, "notes": ["The slab has no spin, so any moment that Ni would take up at the face is left out.", "The surface stress is rough: in our test on one face of a metal, it went from 0.8 to 1.9 N/m with the mesh and the thickness.", "The slab's two sides differ, so its energy and stress are their means, and any pair of numbers is in the order of the terminations.", "The slab is bare and stoichiometric. A learned potential (PET-OMat) chose its cut and starting positions, from which r²SCAN relaxed it, with its middle held. A reconstruction may have been missed, and no other thickness was tried.", "The values leave out spin–orbit coupling."], "structure": {"cell": {"a": 9.187}, "sites": [["Ni", "8c", 0.25, 0.25, 0.25], ["Sb", "24g", 0, 0.1585, 0.3373]], "relaxed_in": "r²SCAN", "starting_structure": "a calculated one from the Materials Project", "slab": {"atoms": 48, "thickness_A": 11.3, "surface_cell": {"a": 7.96, "b": 12.99, "gamma": 90.0}}}, "values": {"mean_surface_energy_J_per_m2": 0.67, "work_function_eV": [4.57, 4.56], "mean_tensile_surface_stress_averaged_over_directions_N_per_m": 1.0, "outer_atoms_move_out_from_slab_middle_A": [{"Sb": {"least": -0.22, "greatest": 0.03}, "Ni": -0.41}, {"Sb": {"least": -0.35, "greatest": -0.14}}]}, "ground_state": {"method": "r²SCAN", "program": "dft", "energy_above_hull_meV_per_atom": 15, "magnetic_order": "none"}, "notes_on_the_results": {"notes": ["The cut breaks 7.7 Ni–Sb (2.57 Å) and 3.9 Sb–Sb (2.91 to 2.99 Å) bonds per nm², for the two new faces together.", "Another cut of this face gives 0.69 J/m², as the mean of its two sides."]}, "run_times": {"this_property": ["The learned potential PET-OMat, first guess at the structure, which DFT may not use (16 atoms): 11 s on 4 vCPUs (AMD EPYC).", "The learned potential PET-OMat, screening and relaxations of candidate slabs, 3 runs (at most 112 atoms): from 1.9 min (1 face) to 3.7 min (8 faces) on 16 vCPUs (AMD EPYC), summing to 7.7 min.", "r²SCAN relaxation in a fixed cell, 6 runs (cell with vacuum): from 60 s (32 atoms, 25 k-points, 5 steps) to 5.3 min (64 atoms, 15 k-points, 8 steps) on 16 vCPUs (AMD EPYC), summing to 16 min.", "r²SCAN single point, 10 runs: from 58 s (32 atoms, 49 k-points, cell with vacuum) to 3.1 min (48 atoms, 35 k-points, cell with vacuum) on 16 vCPUs, summing to 19 min.", "Together these used 11 vCPU-hours.", "These runs were for 6 cuts of its faces together."]}}